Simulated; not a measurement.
{"defect": "a vacancy of O", "passivant": "H and F", "place": "5.7 Å into the amorphous SiO₂ from interface 1, amorphous InGaZnO₄ under amorphous SiO₂", "stack": "amorphous SiO₂ on amorphous InGaZnO₄ (model 2)", "series": ["the passivants of one O vacancy (at O130, a vacancy of O) in a stack of amorphous SiO₂ on amorphous InGaZnO₄ (model 2), by the passivant", "H and F at the O vacancy of amorphous SiO₂ in a stack of amorphous SiO₂ on amorphous InGaZnO₄ (model 2), by its depth at interface 1, amorphous InGaZnO₄ under amorphous SiO₂"], "model": "The clean cell has 245 atoms and is 11.0 × 11.0 Å in the plane. It repeats 14 Å of amorphous InGaZnO₄ and 13 Å of amorphous SiO₂, with no vacuum. The periodic stack has 14 Å of amorphous InGaZnO₄ and 13 Å of amorphous SiO₂, with two abrupt interfaces and no hydrogen. Both glasses were melted and quenched together, with walls to keep their cations from mixing, on the learned potential NEP89, and then annealed on the learned potential PET-MAD, while a restraint kept the layers from polarising along the normal. This one was chosen from 8 that r²SCAN relaxed, by their energies, gaps, built-in fields and odd coordinations. r²SCAN aged it by keeping whichever of 280 local disturbances lowered it, and relaxed its atoms and its period at a fixed area. It is one model of many possible local structures.", "method": "Plane-wave PAW DFT in our DFT code, with waves that fade out about a cutoff of 510 eV and end at 561, the one k-point (¼, ¼, ¼) and 0.01 eV of Gaussian smearing. The meta-GGA r²SCAN and the screened hybrid HSE06 each relaxed all the atoms, at a fixed lattice. The learned potential PET-MAD, which knows no charge, relaxed 48 starts of the bare defect and 54 with the passivant, and proposed their forms. Rough neutral single points, and then the relaxed states' orbitals, suggested which charges could be stable with the Fermi level between about -1.2 and 4.2 eV on HSE06's scale below. No charge past ±4 was tried, nor past ±2 in a cell that differs from the clean one only by an O atom or an added H. r²SCAN relaxed the likeliest forms, and any that were built by rule, with the charge +2, +1 or 0 when bare and 0 with the passivant. In each charge that the bare defect or the passivated one held, it also relaxed any new form among the lowest two that another learned potential found from those forms and 32 or more distortions. For the bare and the passivated defect that search had two rounds, whose starts and forms are counted together, repeats included. The second had more and other distortions, and handed up to twice as many forms to r²SCAN. HSE06 relaxed the lowest of them, and further starts. Each charge's lowest state was then solved again with a free spin and a search for lower electronic states. A charge counts only if it stays at the defect, and its periodic images are removed by this study's own solution of Komsa and Pasquarello's model for layered dielectrics. The single points are only of the charges that HSE06 holds. So small a cell can't show a shallow level. A layer's band edges are calculated apart, in the same functional on a k-mesh, and lined up by the potential at its inner atoms. They are the bulk material's, and lack a thin layer's confinement, though a monolayer's are those of the lone sheet. A crystal's have r²SCAN's shift from spin–orbit coupling, which nothing else has, and a glass's lie in the tails of its bands. No energy has vibrations or temperature.", "known_errors": "Against 10 measured activation energies of H₂'s reaction with dangling bonds and of the H's loss, with zero-point terms, HSE06 was 0.35 eV off on average (16% of their size). That missed our marks, but beat predicting no change between like cases. The others' mean misses were: HISS 0.36 eV (17%), r²SCAN 0.39 eV (18%). At the Si and Ge of a channel, its barriers counted from H₂ in the gas were on average 0.33 eV too low (21%), and its energies to free an H atom 0.48 eV too high (18%). Some of the measured barriers count from H₂ dissolved in the oxide, which could move that first error by 0.1 eV (6%) either way. Those are all in Si, SiGe, SiC or SiO₂, and no other material's, passivant's or step's energy was checked. r²SCAN's anharmonic X–H stretches were on average 2.6% from 12 measured ones, some of them on free surfaces. That failed our check, as it did no better between like cases than predicting no change. Against 10 measured levels of dangling bonds at Si and SiC under SiO₂, HSE06 was 0.58 eV off on average (28% of the gap). That failed our check, as it did no better between like cases than predicting no change. On Si its +1/0 levels were on average 0.31 eV too low (28%), and its 0/−1 levels 0.13 eV too high (12%). On SiC those of a C adatom over a second-layer C, which may not be the measured centre, were 2.01 eV too high (62%). Against 46 measured levels of main-group defects in bulk crystals, placed in the middle of such stacks' channels, HSE06 gave a value for 43, and was 0.13 eV off on average (7% of the gap). That missed our marks, but beat predicting no change between like cases. Against 24 measured levels of transition metals placed likewise, HSE06 was 0.18 eV off on average (13% of the gap). That passed our check. Against 9 measured levels in insulators, which are less surely assigned, HSE06 gave a value for 7, and was 0.54 eV off on average (8% of the insulator's calculated gap), mostly too low. That missed our marks, but beat predicting no change between like cases. Against 36 measured valence offsets at insulators, HSE06 was 0.73 eV off on average (36% of their size), mostly too low. That missed our marks, but beat predicting no change between like cases. HSE06's isotropic hyperfine couplings were a median of 22% from 9 measured ones. That missed our marks, but beat predicting no change between like cases. This stack's HSE06 barrier for holes from amorphous InGaZnO₄ into amorphous SiO₂, as a mean over its interfaces, is 0.48 eV (30%) under one laboratory's measurement. A 4×4 k-mesh moved r²SCAN's formation energies of seven defects by up to 0.03 eV (about 1%) in a stack on Si that is 12 Å wide, and a Si vacancy's by 0.18 eV (about 5%) in one of 11 Å. The search for forms had one round unless the method says two, and it can miss a lower one, above all in a glass. After one round, a harder search put some charge over 0.1 eV lower in r²SCAN in 18 of 70 random defects, by 0.55 eV on average (19% of those formation energies) and up to 1.3. After two, a third round did so in 8 of 50 others, by 0.47 eV on average (23% of those formation energies) and up to 1.0. A state with fewer than two unpaired electrons had our DFT code's light search for lower electronic states, and its standard one lowered none of 180 such states. In 139 defects, VASP's r²SCAN levels on the same structures differed by 0.02 eV on average (0.8% of the first layer's HSE06 gap). In 73 cases drawn at random, a wider search from another seed found a passivated form over 0.1 eV lower in r²SCAN for 21, by up to 3.44 eV (74% of its binding energy). In 69 cases, VASP's r²SCAN binding energy on the same structures differed by 0.03 eV on average (0.5%).", "notes": ["Bare: The defect may have further levels in its own layer's wider gap, since a charge whose orbital lies in the bands of amorphous InGaZnO₄ can't be kept on it here.", "Bare: At a level outside the gap of amorphous InGaZnO₄, one of the two charges would in time give its carrier to those bands. It stays at the defect here, since this thin cell's gap is wider or its own atoms hold it.", "With the passivant: No other charge was run, as no form had an orbital at the defect that could take one in that range. This cell can't show a shallow level.", "With the passivant: The defect may have further levels in its own layer's wider gap, since a charge whose orbital lies in the bands of amorphous InGaZnO₄ can't be kept on it here."], "conventions": "Edges, levels and orbitals count from each functional's own valence edge of amorphous InGaZnO₄, where that layer comes nearest to the bare defect. A built-in field makes that edge vary with depth, which moves any energy that changes the charge. A binding energy is what it takes to remove the passivant, and a reaction energy is negative where passivation gives energy off. An energy at an edge or at mid-gap has the Fermi level there in amorphous InGaZnO₄, and each defect in its lowest held charge. Atoms keep their numbers in the clean stack, added ones follow those, and z runs across the layers. Each near atom is at its periodic image nearest the defect, so a bond may cross the cell's edge. An IAO charge is an atom's charge in our DFT code's intrinsic atomic orbitals.", "band_edges_eV": {"HSE06": {"amorphous InGaZnO₄": {"valence": 0.0, "conduction": 2.62}, "amorphous SiO₂": {"valence": -1.16, "conduction": 6.31}}, "HISS": {"amorphous InGaZnO₄": {"valence": 0.0, "conduction": 3.55}, "amorphous SiO₂": {"valence": -1.31, "conduction": 7.24}}, "TASK": {"amorphous InGaZnO₄": {"valence": 0.0, "conduction": 2.47}, "amorphous SiO₂": {"valence": -1.36, "conduction": 7.13}}, "r²SCAN": {"amorphous InGaZnO₄": {"valence": 0.0, "conduction": 1.51}, "amorphous SiO₂": {"valence": -1.13, "conduction": 5.24}}}, "binding_energy_eV": {"against a free H atom and a free F atom": {"with both in charge 0": {"HSE06": 7.92, "HISS": 8.12, "r²SCAN": 8.26}, "at the valence edge": {"HSE06": 4.64, "HISS": 3.91, "r²SCAN": 6.7}, "at mid-gap": {"HSE06": 7.26, "HISS": 7.47, "r²SCAN": 8.21}, "at the conduction edge": {"HSE06": 7.92, "HISS": 8.12, "r²SCAN": 8.26}}}, "reaction_energy_at_mid-gap_eV": {"exchanging atoms with H₂ molecules and F₂ molecules": {"HSE06": -4.22, "HISS": -4.56, "r²SCAN": -5.02}, "from HF": {"HSE06": -1.31, "HISS": -1.52, "r²SCAN": -2.2}}, "effect on the gap of amorphous InGaZnO₄": {"bare, it has a deep level in the gap; with the passivant, it is neutral across the gap": ["HSE06", "HISS", "r²SCAN"]}, "lowest_held_charges_as_the_Fermi_level_rises_through_that_gap": {"bare": {"HSE06": ["+2", "0"], "HISS": ["+2", "0"], "TASK": ["+2", "0"], "r²SCAN": ["+2", "0"]}, "passivated": {"HSE06": ["0"], "HISS": ["0"], "r²SCAN": ["0"]}}, "charge_transition_levels_eV": {"bare": {"+2/+1, which are never the lowest together in HSE06": {"HSE06": 2.92, "HISS": 3.36, "TASK": 2.47, "r²SCAN": 1.9}, "+2/0": {"HSE06": 1.64, "HISS": 2.1, "TASK": 1.14, "r²SCAN": 0.78}, "+1/0, which are never the lowest together in HSE06": {"HSE06": 0.37, "HISS": 0.85, "TASK": -0.2, "r²SCAN": -0.34}}, "passivated": "No deep level was found."}, "agreement_of_the_functionals": {"spread_of_the_binding_energy_at_mid-gap": "0.95 eV, or 13% of HSE06's binding energy", "all_give_the_reaction_with_the_elements_one_sign": true, "all_give_one_effect_on_the_gap": true}, "bare_at_mid-gap_in_HSE06": [{"charge": "+2", "net_spin_moment_mu_B": 0, "atoms": [{"atom": "Si170", "bonds_angstrom": {"O118": 1.572, "O194": 1.584, "O97": 1.634, "O91": 1.785}, "bond_angles_degrees": [86.4, 110.7, 111.2, 111.3, 112.0, 122.4], "iao_charge": 1.85, "iao_charge_in_the_clean_stack": 1.85}, {"atom": "Si152", "bonds_angstrom": {"O220": 1.585, "O213": 1.597, "O95": 1.636, "O237": 1.783}, "bond_angles_degrees": [85.5, 110.4, 111.8, 112.9, 115.6, 118.1], "iao_charge": 1.86, "iao_charge_in_the_clean_stack": 1.85}, {"atom": "In34", "bonds_angstrom": {"O98": 2.012, "O222": 2.097, "O78": 2.102, "O183": 2.244, "O82": 2.284}, "iao_charge": 1.28, "iao_charge_in_the_clean_stack": 1.29}, {"atom": "O192", "bonds_angstrom": {"Si158": 1.597, "In36": 2.28, "In23": 2.307}, "bond_angles_degrees": [91.8, 100.2, 105.3], "iao_charge": -0.9, "iao_charge_in_the_clean_stack": -0.91}], "distances_across_the_defect_angstrom": {"Si170–Si152": 4.5}, "new_bonds_angstrom": {"In36–O192": 2.28, "O91–Si170": 1.79, "Si152–O237": 1.78}, "broken_bonds_angstrom": {"In34–O192": 3.14}, "largest_move_of_a_host_atom_angstrom": {"within 5 Å": 1.49, "beyond": 0.94}, "included_correction_for_periodic_images_eV": 0.51}], "passivated_in_HSE06": [{"charge": "0", "net_spin_moment_mu_B": 0, "atoms": [{"atom": "H246", "bonds_angstrom": {"Si152": 1.453}, "iao_charge": -0.19}, {"atom": "F247", "bonds_angstrom": {"Si170": 1.576}, "iao_charge": -0.54}, {"atom": "Si170", "bonds_angstrom": {"F247": 1.576, "O97": 1.591, "O194": 1.607, "O118": 1.627}, "bond_angles_degrees": [103.8, 108.0, 109.6, 109.9, 110.6, 115.0], "iao_charge": 1.91, "iao_charge_in_the_clean_stack": 1.85}, {"atom": "Si152", "bonds_angstrom": {"H246": 1.453, "O95": 1.626, "O213": 1.632, "O220": 1.635}, "bond_angles_degrees": [107.3, 107.5, 108.0, 109.6, 110.2, 114.1], "iao_charge": 1.6, "iao_charge_in_the_clean_stack": 1.85}], "distances_across_the_defect_angstrom": {"Si170–Si152": 4.3}, "new_bonds_angstrom": {"Si152–H246": 1.45, "Si170–F247": 1.58}, "largest_move_of_a_host_atom_angstrom": {"within 5 Å": 1.19, "beyond": 0.13}, "included_correction_for_periodic_images_eV": 0.0, "near_atoms_angstrom": {"O194": [1.03, -0.47, 0.81], "Si170": [1.2, 0.59, -0.38], "H246": [-1.33, -0.54, 0.39], "O118": [0.23, 0.14, -1.6], "O97": [0.95, 2.06, 0.17], "Si145": [1.22, -2.07, 0.87], "F247": [2.7, 0.63, -0.88], "Si152": [-2.62, -1.21, 0.42], "O182": [1.09, -2.65, -0.65], "O91": [-1.37, 2.6, 1.14], "O235": [0.07, -2.82, 1.72], "O95": [-3.01, -1.57, -1.12], "O220": [-2.49, -2.61, 1.25], "O195": [2.56, -1.47, -2.43], "O213": [-3.68, -0.21, 1.16], "Si171": [-1.27, -3.67, 1.37], "O184": [1.57, 0.62, -3.76], "O203": [-3.6, 2.11, -0.06], "Si167": [-4.13, 1.33, 1.31], "Si144": [2.82, -0.42, -3.63], "O243": [4.13, 0.47, -3.51]}}], "hydrogen's_vibrations_in_r²SCAN": {"charge": "0", "stretches_with_only_that_bond's_atoms_moving_per_cm": [{"bond": "Si152–H246", "length_angstrom": 1.454, "with_H": {"harmonic": 2409, "anharmonic_fundamental": 2356}, "with_D": {"harmonic": 1733, "anharmonic_fundamental": 1706}}]}, "higher_forms_with_the_passivant": {"charge 0": {"r²SCAN": [{"eV_higher": 0.09, "net_spin_moment_mu_B": 0, "new_bonds_angstrom": {"Si152–F247": 1.57, "Si170–H246": 1.46}}, {"eV_higher": 0.39, "net_spin_moment_mu_B": 0, "new_bonds_angstrom": {"Si152–H246": 1.44, "Si170–F247": 1.57}}, {"eV_higher": 0.45, "net_spin_moment_mu_B": 0, "new_bonds_angstrom": {"Si152–F247": 1.57, "Si170–H246": 1.45}}]}}, "run_times": ["r²SCAN relaxation in our DFT code, 20 runs (244 to 246 atoms): 64 to 894 s each on 16 vCPUs (AMD EPYC, AMD EPYC 9755, Intel Xeon, Intel Xeon 6975P-C).", "search of the defect's forms with the learned potential PET-MAD, 4 runs (244 to 246 atoms): 235 to 530 s each on 16 vCPUs (AMD EPYC).", "r²SCAN single point with a search for lower states in our DFT code, 5 runs (244 to 246 atoms): 119 to 650 s each on 16 vCPUs (AMD EPYC, Intel Xeon 6975P-C).", "r²SCAN rough single points on the proposed forms in our DFT code, 4 runs (244 to 246 atoms): 98 to 176 s each on 16 vCPUs (AMD EPYC, Intel Xeon).", "relaxations with a learned potential, and not DFT, 7 runs (244 to 246 atoms): 6 to 15 s each on one shared H100.", "HSE06 relaxation in our DFT code, 2 runs (245 to 246 atoms): 499 to 530 s each on 16 vCPUs (AMD EPYC, Intel Xeon).", "HSE06 single point with a search for lower states in our DFT code, 4 runs (244 to 245 atoms): 33 to 75 s each on one H200.", "HSE06 relaxation in our DFT code, 4 runs (244 atoms): 19 to 28 s each on one H200.", "HISS single point with a search for lower states in our DFT code, 4 runs (244 to 245 atoms): 61 to 87 s each on one H200.", "TASK single point with a search for lower states in our DFT code, 4 runs (244 to 245 atoms): 170 to 557 s each on 16 vCPUs (AMD EPYC, Intel Xeon).", "HSE06 single point with a search for lower states in our DFT code (246 atoms): 874 s on 32 vCPUs (Intel Xeon).", "HISS single point with a search for lower states in our DFT code (246 atoms): 1,226 s on 32 vCPUs (Intel Xeon).", "r²SCAN displacements of hydrogen in our DFT code (246 atoms): 349 s on 16 vCPUs (Intel Xeon)."]}